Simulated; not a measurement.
{"formula": "Li(NH3)B3H8", "space_group": "Cc", "property": "refractive index and optical absorption", "method": {"name": "r²SCAN+rVV10 by independent particles, moved to HSE06's gap, without excitons, local fields, phonons or spin–orbit coupling", "program": "dft", "known_error": "In our tests on 54 crystals with direct gaps over 1.2 eV, it missed the refractive index measured below the gap by 3% on average, while Abbe numbers were about a quarter too high, and absorption near the edge was often only half the measured."}, "notes": ["Local fields would lower the index and the absorption most for light polarised perpendicular to its chains.", "The onsets share the error of HSE06's gap. In our tests on 19 crystals other than halides to which it gave over 6 eV, HSE06 missed the measured gap, mostly an edge of absorption, by 0.65 eV on average, and was usually too narrow.", "Coordinates of k are in the reciprocal axes of the conventional cell.", "The remaining notes are on the crystal's structure and ground state.", "The gap in r²SCAN+rVV10 is typically 20 to 30% too narrow, by our tests."], "values": {"refractive_index_at_long_wavelengths": 1.57, "electronic_permittivity": 2.46, "refractive_index_at_589_nm": 1.59, "refractive_index_at_589_nm_by_polarisation": {"at 5° from c": 1.57, "along b": 1.58, "nearly perpendicular to the bc plane": 1.61}, "birefringence_at_long_wavelengths": 0.036, "birefringence_at_589_nm": 0.038, "abbe_number": 50, "onset_of_direct_absorption_at_1_per_μm_eV": 7.49, "onset_above_band_gap_eV": 0.09, "onset_of_direct_absorption_at_10_per_μm_eV": 7.71, "direct_absorption_at_589_nm_per_μm": 0, "efficiency_of_an_ideal_solar_cell_0.5_μm_thick_by_direct_absorption_percent": 0.0}, "structure": {"cell": {"a": 8.288, "b": 8.709, "c": 7.927, "beta": 109.76}, "sites": [["Li", "4a", 0, 0.1104, 0], ["B", "4a", 0.0521, 0.2383, 0.6235], ["B", "4a", 0.1317, 0.0704, 0.7589], ["B", "4a", 0.4072, 0.4011, 0.1602], ["N", "4a", 0.477, 0.1698, 0.5581], ["H", "4a", 0.065, 0.2408, 0.4767], ["H", "4a", 0.067, 0.3591, 0.6999], ["H", "4a", -0.0022, 0.3496, 0.1901], ["H", "4a", 0.1864, 0.0414, 0.2055], ["H", "4a", 0.1858, 0.0771, 0.9204], ["H", "4a", 0.2177, 0.1772, 0.7226], ["H", "4a", 0.332, 0.5063, 0.5473], ["H", "4a", 0.3339, 0.382, 0.2667], ["H", "4a", 0.3604, 0.1234, 0.4909], ["H", "4a", 0.3703, 0.2771, 0.0727], ["H", "4a", 0.5637, 0.1026, 0.528]], "relaxed_in": "r²SCAN+rVV10", "starting_structure": "a measured one from the Crystallography Open Database"}, "ground_state": {"method": "r²SCAN+rVV10", "program": "dft", "energy_above_hull_meV_per_atom": 78, "magnetic_order": "none"}, "notes_on_the_results": {"notes": ["Every transition is moved up by 0.89 eV, which makes the least direct gap 7.46 eV, as in HSE06. The band gap in HSE06 is 7.40 eV, and without phonons nothing is absorbed between the two.", "The transition across r²SCAN+rVV10's least direct gap, at the zone-boundary point k = (0.5, 0.5, 0), is weak: its Kane energy 2|p|²/m is 0.41 eV, as a mean over polarisations. The first transition at that point whose mean Kane energy is 1 eV or more lies 0.13 eV higher.", "Some polarisation reaches 1 per μm at 7.46 eV, and at 7.57 eV all of them do, a spread of 0.11 eV. The first polarisation lies along b and the last nearly perpendicular to the ab plane, 90° apart.", "Up to 14 eV, the mean ε₂, smoothed, has a peak of 4.5 at 10.7 eV.", "The remaining notes are on the crystal's structure and ground state.", "Its volume ends 11% smaller than in the measured structure from which it began. The calculation leaves out thermal and zero-point expansion."]}, "run_times": {"this_property": ["HSE06 single point with band energies (32 atoms, 18 k-points, bands at 5 k-points): 19 s on 16 vCPUs (AMD EPYC).", "r²SCAN+rVV10 single point with independent-particle optics, 2 runs (32 atoms, 75 k-points): 15 s (1 k-point for the optics, 56 empty bands) and 48 s (79 empty bands) on 16 vCPUs (AMD EPYC).", "Together these used 22 vCPU-minutes."]}}